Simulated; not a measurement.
{"formula": "Nb2CrB2", "space_group": "P4/mbm", "property": "surface energy and work function", "of": {"face": "(1 1 0)", "terminations": ["half a plane of Nb, with 2 Cr at 0.58 Å beneath it as cut", "half a plane of Nb, with B at 0.60 Å beneath it as cut"]}, "method": {"name": "r²SCAN on a slab", "program": "dft", "known_error": "In our r²SCAN tests on four faces of Fe and Ni, work functions were 0.25 to 1.0 eV too low, and Fe's mean surface energy matched measurement; other magnets' are untested."}, "notes": ["The slab was started in the crystal's magnetic order, and no other was tried at the face.", "The surface stress is rough: in our test on one face of a metal, it went from 0.8 to 1.9 N/m with the mesh and the thickness.", "The moments are sizes, for each element's outermost atoms, however deep those lie. Each is within a sphere whose radius is about 0.4 of its atom's shortest bond, so a change in that bond at the face changes the value by that alone.", "The cut leaves half of one plane on each side, and a face that ends in a whole plane can have very different values.", "The slab's two sides differ, so its energy and stress are their means, and any pair of numbers is in the order of the terminations.", "The slab is bare and stoichiometric. A learned potential (PET-OMat) chose its cut and starting positions, from which r²SCAN relaxed it, with its middle held. A reconstruction may have been missed, and no other thickness was tried.", "The remaining notes are on the crystal's structure and ground state.", "r²SCAN puts the magnetic metals Cr, Fe and Co too low in energy beside many of their compounds, so one that has been made can seem unstable, most of all where that element is among its competing phases."], "caution": "The crystal's structure or ground state is in some doubt; see the notes after the results.", "structure": {"cell": {"a": 5.936, "c": 3.24}, "sites": [["Nb", "4g", 0.181, 0.681, 0], ["Cr", "2b", 0, 0, 0.5], ["B", "4h", 0.39, 0.89, 0.5]], "relaxed_in": "r²SCAN", "starting_structure": "a calculated one from the Materials Project", "slab": {"atoms": 60, "thickness_A": 12.6, "surface_cell": {"a": 6.48, "b": 8.4, "gamma": 90.0}}}, "values": {"mean_surface_energy_J_per_m2": 3.48, "work_function_eV": [4.21, 3.46], "mean_tensile_surface_stress_averaged_over_directions_N_per_m": 1.8, "outer_atoms_move_out_from_slab_middle_A": [{"Nb": -0.07}, {"Nb": -0.25}], "moment_within_spheres_of_topmost_atoms_μB": [{"Cr": 2.88}, {"Cr": 0.57}], "their_moment_within_spheres_in_the_crystal_μB": [{"Cr": 0.34}, {"Cr": 0.34}]}, "ground_state": {"method": "r²SCAN", "program": "dft", "energy_above_hull_meV_per_atom": 23, "magnetic_order": "ferromagnetic", "kind_of_order_is_decided_in_this_method": false}, "notes_on_the_results": {"notes": ["The cut breaks 22.1 Nb–Cr (2.71 Å), 20.2 Nb–Nb (3.04 to 3.24 Å), 18.4 Nb–B (2.39 to 2.41 Å) and 14.7 Cr–B (2.41 Å) bonds per nm², for the two new faces together.", "Another cut of this face gives 3.5 J/m², as the mean of its two sides.", "The remaining notes are on the crystal's structure and ground state.", "The magnetic order is undecided, since the lowest states are too close to rank with confidence. DFT often gives a metal weak moments that the real one lacks, so this one's may not be real."]}, "run_times": {"this_property": ["The learned potential PET-OMat, first guess at the structure, which DFT may not use (10 atoms): 10 s on 4 vCPUs (AMD EPYC).", "The learned potential PET-OMat, screening and relaxations of candidate slabs, 3 runs (at most 96 atoms): from 37 s (1 face) to 2.0 min (11 faces) on 16 vCPUs (AMD EPYC), summing to 3.6 min.", "r²SCAN relaxation in a fixed cell, 5 runs (spin-polarised, cell with vacuum): from 79 s (20 atoms, 84 k-points, 6 steps) to 2.4 min (40 atoms, 48 k-points, 7 steps) on 16 vCPUs (AMD EPYC), summing to 9.2 min.", "r²SCAN single point, 10 runs (spin-polarised): from 29 s (10 atoms, 1,870 k-points) to 2.8 min (60 atoms, 63 k-points, cell with vacuum) on 16 vCPUs (AMD EPYC), summing to 14 min.", "Together these used 7.1 vCPU-hours.", "These runs were for 5 cuts of its faces together."]}}